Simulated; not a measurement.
{"formula": "TlAgB2Br8", "space_group": "R-3", "property": "refractive index and optical absorption", "method": {"name": "r²SCAN with spin–orbit coupling, by independent particles, with the shift that would give HSE06's gap without the coupling, and without excitons, local fields or phonons", "program": "dft", "known_error": "In our tests it missed 15 measured gaps of compounds of Tl, Pb or Bi by 0.4 eV on average, mostly too low, and eight refractive indices were 4% too high."}, "notes": ["Each transition is smeared by 0.1 eV, which limits how well an onset is placed.", "In our tests on five halides of Tl or Pb, HSE06's gap with the coupling was 0.4 to 1.0 eV narrower than the measured one.", "The remaining notes are on the crystal's structure and ground state.", "r²SCAN+rVV10 puts Cu's and Ag's filled d levels too high, so such a compound's gap is typically 1 to 2 eV too narrow, and can close.", "With spin–orbit coupling a gap in r²SCAN+rVV10 is usually too narrow, so it needn't be nearer the real one than the gap without."], "values": {"refractive_index_at_long_wavelengths": 2.01, "electronic_permittivity": 4.04, "refractive_index_at_589_nm": 2.07, "refractive_index_at_589_nm_by_polarisation": {"across c": 2.07, "along c": 2.06}, "birefringence_at_long_wavelengths": 0.007, "birefringence_at_589_nm": 0.008, "abbe_number": 27, "onset_of_direct_absorption_at_1_per_μm_eV": 4.58, "onset_above_band_gap_eV": 0.18, "onset_of_direct_absorption_at_10_per_μm_eV": 4.79, "direct_absorption_at_589_nm_per_μm": 0, "efficiency_of_an_ideal_solar_cell_0.5_μm_thick_by_direct_absorption_percent": 0.0}, "structure": {"cell": {"a": 6.323, "c": 27.43}, "sites": [["Tl", "3a", 0, 0, 0], ["Ag", "3b", 0, 0, 0.5], ["B", "6c", 0, 0, 0.2531], ["Br", "6c", 0, 0, 0.3263], ["Br", "18f", 0.0218, 0.3141, 0.7711]], "relaxed_in": "r²SCAN+rVV10", "starting_structure": "a calculated one from the Alexandria database"}, "ground_state": {"method": "r²SCAN+rVV10", "program": "dft", "energy_above_hull_meV_per_atom": 10, "magnetic_order": "none"}, "notes_on_the_results": {"notes": ["Every transition is moved up by 0.77 eV, which without the coupling would make the least direct gap 4.74 eV, as in HSE06. The coupling narrows r²SCAN's least direct gap by 0.28 eV, to 3.69 eV, which the shift makes 4.46 eV. It narrows r²SCAN's band gap by 0.21 eV, and the same change turns the 4.61 eV in HSE06 into 4.40 eV.", "The polarisations' onsets lie close together: their spread, from where one reaches 1 per μm to where all do, is 0.04 eV.", "Up to 11 eV, the mean ε₂, smoothed by 0.1 eV, has a peak of 5.8 at 7.4 eV.", "Without the coupling, by the same functional and shift, absorption would reach 1 per μm at 4.94 eV, which is 0.33 eV above its band gap of 4.61 eV; the spread between polarisations would be 0.12 eV; the index at 589 nm would be 2.05; the Abbe number would be 28.3; a film's efficiency would be 0.0%."]}, "run_times": {"this_property": ["r²SCAN single point, 2 runs (12 atoms): 7 s (32 k-points) and 14 s (196 k-points) on 4 vCPUs (Intel Xeon).", "r²SCAN single point with band energies, 3 runs (12 atoms, 32 k-points): from 9 s (bands at 15 k-points) to 19 s (bands at 51 k-points) on 4 vCPUs (Intel Xeon), summing to 40 s.", "HSE06 single point with band energies (12 atoms, 25 k-points, bands at 5 k-points): 31 s on 16 vCPUs (Intel Xeon).", "r²SCAN+SOC single point with band energies (12 atoms, 32 k-points, with a search for the band edges over many further k-points): 9 s on 16 vCPUs (Intel Xeon).", "r²SCAN+SOC single point with independent-particle optics (12 atoms, 81 k-points, 2,187-point k-mesh for the optics, 210 bands): 14 min on 16 vCPUs (Intel Xeon).", "r²SCAN single point with independent-particle optics (12 atoms, 81 k-points, 2,187-point k-mesh for the optics, 105 bands): 55 s on 16 vCPUs (Intel Xeon).", "r²SCAN single point with independent-particle optics (12 atoms, 49 k-points, 105 bands, k·p interpolation between the k-points): 56 s on 4 vCPUs (Intel Xeon).", "Together these used 4.3 vCPU-hours."]}}